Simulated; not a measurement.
{"formula": "Ca3LaRh2", "space_group": "C2/m", "property": "electric field gradients and quadrupole couplings", "method": {"name": "r²SCAN", "program": "dft", "known_error": "In our tests on 74 crystals, 83 quadrupole couplings of various elements lay typically 10% from the measured ones, and within 25% four times in five, though small ones can be far off."}, "notes": ["The gradients are for atoms at rest. Vzz is the tensor's principal value of largest size. A coupling is the size of eQVzz/h, for the isotope's tabulated quadrupole moment Q (Stone, IAEA, INDC(NDS)-0833, 2021). A site's number counts its element's sites in the structure's order."], "caution": "Some of these results are doubtful; see the notes after them.", "structure": {"cell": {"a": 17.173, "b": 4.189, "c": 9.719, "beta": 112.87}, "sites": [["Ca", "4i", 0.0355, 0, 0.1914], ["Ca", "4i", 0.3215, 0, 0.6072], ["Ca", "4i", 0.3366, 0, 0.9945], ["La", "4i", 0.1194, 0, 0.6488], ["Rh", "4i", 0.2396, 0, 0.2504], ["Rh", "4i", 0.4914, 0, 0.3546]], "relaxed_in": "r²SCAN", "starting_structure": "a calculated one from the Alexandria database"}, "values": {"sites": {"Ca1": {"Vzz_1e21_V_per_m2": 2.85, "asymmetry": 0.38, "isotope": "43Ca", "quadrupole_coupling_size_MHz": 2.81, "highest_NQR_line_MHz": 0.594}, "Ca2": {"Vzz_1e21_V_per_m2": -1.39, "asymmetry": 0.82, "isotope": "43Ca", "quadrupole_coupling_size_MHz": 1.37, "highest_NQR_line_MHz": 0.273}, "Ca3": {"Vzz_1e21_V_per_m2": 1.73, "asymmetry": 0.76, "isotope": "43Ca", "quadrupole_coupling_size_MHz": 1.7, "highest_NQR_line_MHz": 0.343}, "La": {"Vzz_1e21_V_per_m2": 8.64, "asymmetry": 0.11, "Vzz_axis": "at 62° to its shortest bond (to Rh)", "isotope": "139La", "quadrupole_coupling_size_MHz": 43.0, "highest_NQR_line_MHz": 9.21}, "Rh1": {"Vzz_1e21_V_per_m2": -3.65, "asymmetry": 0.42}, "Rh2": {"Vzz_1e21_V_per_m2": -9.4, "asymmetry": 0.36}}}, "ground_state": {"method": "r²SCAN", "program": "dft", "energy_above_hull_meV_per_atom": 87, "magnetic_order": "none"}, "notes_on_the_results": {"notes": ["At Ca1, Ca2, Ca3, Rh1 and Rh2, a coarser mesh of k-points may change the gradient by up to a quarter, or by 0.04 × 10²¹ V/m² where it is small.", "Where the asymmetry is near 1, Vzz's sign and axis say little."]}, "run_times": {"this_property": ["r²SCAN single point with electric field gradients, 2 runs (12 atoms): 18 s (300 k-points) and 51 s (756 k-points) on 16 vCPUs (Intel Xeon)."]}}